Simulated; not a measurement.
{"series": "added X (13.3 per nm², or 3 for each (1×1) cell of the unreconstructed face), on bare GaAs(110)", "what_changes": "the halogen X", "about": "These values are gathered from the members' own records, and the series may have further members that aren't given here. A pair of members is compared in the methods that have both. The methods disagree on it if two put it in opposite orders, each by more than any stated margin, and it's otherwise too close to tell if one is within that margin. Signs are counted likewise. A percentage is null where the mean size is within the margin. Agreement between methods doesn't show that they're right.", "quantities": [{"quantity": "the mean energy of 1/2 X₂(g) → X(surface), in eV", "methods_and_checks": ["r²SCAN+rVV10, on the lowest structures that a search on learned potentials and DFT's relaxations found. A mean or a change counts from the starting surface. RPBE, rev-vdW-DF2 and HSE06 are single points on the r²SCAN+rVV10 structures and lattice, and of those only rev-vdW-DF2 has dispersion. The cell keeps the untreated lattice, so a modified layer can be strained. Energies have no zero-point, thermal or spin–orbit terms, and none is a barrier. Against measurements, r²SCAN+rVV10 overbound atoms on metals by a mean 12% of their bonds (28% for halogens), where RPBE erred by 5%, and its shifts of levels were off by 38%. Both missed our marks. No binding energy was checked on a semiconductor."], "members": [{"member": "F", "note": "Back bonds broken in the cell: 18. Added atoms that lie beneath a neighbour: 10. Atoms other than H, N, O, S and halogens that lie over 1.2 Å from the starting places that they best match: 3 As (up to 4.4 Å) and 3 Ga (up to 6.1 Å; 3 lifted by over 1.5 Å, and at most 4.3). New bonds among the surface's own atoms: 9 As–As.", "r²SCAN+rVV10": -3.54, "RPBE": -3.03, "rev-vdW-DF2": -3.29, "HSE06": -3.34}, {"member": "Cl", "note": "Back bonds broken in the cell: 20. Added atoms that lie beneath a neighbour: 9. Atoms other than H, N, O, S and halogens that lie over 1.2 Å from the starting places that they best match: 5 As (up to 3.1 Å) and 6 Ga (up to 5.0 Å; 5 lifted by over 1.5 Å, and at most 4.5). With so many moved, another matching of the atoms could give far fewer broken and new bonds. New bonds among the surface's own atoms: 8 As–As and 3 As–Ga.", "r²SCAN+rVV10": -1.66, "RPBE": -1.26, "rev-vdW-DF2": -1.53, "HSE06": -1.44}, {"member": "Br", "note": "Back bonds broken in the cell: 19. Added atoms that lie beneath a neighbour: 6. Atoms other than H, N, O, S and halogens that lie over 1.2 Å from the starting places that they best match: 5 As (up to 3.1 Å) and 6 Ga (up to 7.3 Å; 5 lifted by over 1.5 Å, and at most 5.5). With so many moved, another matching of the atoms could give far fewer broken and new bonds. New bonds among the surface's own atoms: 8 As–As and 2 As–Ga.", "r²SCAN+rVV10": -1.36, "RPBE": -0.93, "rev-vdW-DF2": -1.25, "HSE06": -1.13}], "agreement": {"margin": 0.03, "all methods": {"on_each_member's_sign": {"agree": 3, "disagree": 0}, "on_each_pair's_order": {"agree": 3, "disagree": 0}}, "RPBE against r²SCAN+rVV10": {"on_each_member's_sign": {"agree": 3, "disagree": 0}, "on_each_pair's_order": {"agree": 3, "disagree": 0}, "mean_difference": 0.447, "mean_absolute_difference_as_percent_of_the_mean_size": 20.4, "mean_absolute_difference_in_changes_between_members_as_percent_of_their_mean_size": 5.0}, "rev-vdW-DF2 against r²SCAN+rVV10": {"on_each_member's_sign": {"agree": 3, "disagree": 0}, "on_each_pair's_order": {"agree": 3, "disagree": 0}, "mean_difference": 0.163, "mean_absolute_difference_as_percent_of_the_mean_size": 7.5, "mean_absolute_difference_in_changes_between_members_as_percent_of_their_mean_size": 6.4}, "HSE06 against r²SCAN+rVV10": {"on_each_member's_sign": {"agree": 3, "disagree": 0}, "on_each_pair's_order": {"agree": 3, "disagree": 0}, "mean_difference": 0.217, "mean_absolute_difference_as_percent_of_the_mean_size": 9.9, "mean_absolute_difference_in_changes_between_members_as_percent_of_their_mean_size": 1.4}}}, {"quantity": "the rise of the vacuum level over the slab's inside, in eV", "methods_and_checks": ["r²SCAN+rVV10, on the lowest structures that a search on learned potentials and DFT's relaxations found. A mean or a change counts from the starting surface. RPBE, rev-vdW-DF2 and HSE06 are single points on the r²SCAN+rVV10 structures and lattice, and of those only rev-vdW-DF2 has dispersion. The cell keeps the untreated lattice, so a modified layer can be strained. Energies have no zero-point, thermal or spin–orbit terms, and none is a barrier. Against measurements, r²SCAN+rVV10 overbound atoms on metals by a mean 12% of their bonds (28% for halogens), where RPBE erred by 5%, and its shifts of levels were off by 38%. Both missed our marks. No binding energy was checked on a semiconductor. A rebuilt layer's shift of levels depends on the structure that its search ended in, which all the methods share. In 76 such layers a second search moved it by a mean 22% (0.24 eV) in r²SCAN+rVV10, and by up to 2 eV, with a change of sign. It moved 78 plain overlayers' shifts by a mean 4%, and seven of those by 0.05 to 0.5 eV."], "members": [{"member": "F", "r²SCAN+rVV10": 1.71, "RPBE": 1.7, "rev-vdW-DF2": 1.72, "HSE06": 1.79}, {"member": "Cl", "r²SCAN+rVV10": 1.46, "RPBE": 1.48, "rev-vdW-DF2": 1.44, "HSE06": 1.54}, {"member": "Br", "r²SCAN+rVV10": 1.34, "RPBE": 1.35, "rev-vdW-DF2": 1.3, "HSE06": 1.43}], "agreement": {"margin": 0.03, "all methods": {"on_each_member's_sign": {"agree": 3, "disagree": 0}, "on_each_pair's_order": {"agree": 3, "disagree": 0}}, "RPBE against r²SCAN+rVV10": {"on_each_member's_sign": {"agree": 3, "disagree": 0}, "on_each_pair's_order": {"agree": 3, "disagree": 0}, "mean_difference": 0.00667, "mean_absolute_difference_as_percent_of_the_mean_size": 0.9, "mean_absolute_difference_in_changes_between_members_as_percent_of_their_mean_size": 8.1}, "rev-vdW-DF2 against r²SCAN+rVV10": {"on_each_member's_sign": {"agree": 3, "disagree": 0}, "on_each_pair's_order": {"agree": 3, "disagree": 0}, "mean_difference": -0.0167, "mean_absolute_difference_as_percent_of_the_mean_size": 1.6, "mean_absolute_difference_in_changes_between_members_as_percent_of_their_mean_size": 13.5}, "HSE06 against r²SCAN+rVV10": {"on_each_member's_sign": {"agree": 3, "disagree": 0}, "on_each_pair's_order": {"agree": 3, "disagree": 0}, "mean_difference": 0.0833, "mean_absolute_difference_as_percent_of_the_mean_size": 5.5, "mean_absolute_difference_in_changes_between_members_as_percent_of_their_mean_size": 2.7}}}, {"quantity": "the energy to take off GaX(g), in eV", "methods_and_checks": ["r²SCAN+rVV10. Each value is one local removal from the lowest structure that a search found, with ligands from within 5 Å. What stays behind was only relaxed, so a value is an upper bound, and can jump by several eV between members with the atom that was within reach and how well its hole heals. All the methods share those structures, so their agreement doesn't make such a jump a trend in etching. None has been checked against a measurement. RPBE, rev-vdW-DF2 and HSE06 are single points on the r²SCAN+rVV10 structures and lattice, and of those only rev-vdW-DF2 has dispersion. The cell keeps the untreated lattice, so a modified layer can be strained. Energies have no zero-point, thermal or spin–orbit terms, and none is a barrier."], "members": [{"member": "F", "note": "Bonds cut: 5 Ga–F. It had 1 of its 1 ligand already.", "r²SCAN+rVV10": 4.68, "RPBE": 3.23, "rev-vdW-DF2": 3.53, "HSE06": 4.45}, {"member": "Cl", "note": "Bonds cut: 3 Ga–Cl. It had 1 of its 1 ligand already.", "r²SCAN+rVV10": 2.78, "RPBE": 1.81, "rev-vdW-DF2": 2.26, "HSE06": 2.37}, {"member": "Br", "note": "Bonds cut: 2 As–Ga and 1 Ga–Br. It had 1 of its 1 ligand already.", "r²SCAN+rVV10": 3.05, "RPBE": 1.15, "rev-vdW-DF2": 2.25, "HSE06": 2.36}], "agreement": {"margin": 0.03, "all methods": {"on_each_member's_sign": {"agree": 3, "disagree": 0}, "on_each_pair's_order": {"agree": 2, "disagree": 1}}, "RPBE against r²SCAN+rVV10": {"on_each_member's_sign": {"agree": 3, "disagree": 0}, "on_each_pair's_order": {"agree": 2, "disagree": 1}, "mean_difference": -1.44, "mean_absolute_difference_as_percent_of_the_mean_size": 41.1, "mean_absolute_difference_in_changes_between_members_as_percent_of_their_mean_size": 48.9}, "rev-vdW-DF2 against r²SCAN+rVV10": {"on_each_member's_sign": {"agree": 3, "disagree": 0}, "on_each_pair's_order": {"agree": 2, "disagree": 0, "too_close_to_tell": 1}, "mean_difference": -0.823, "mean_absolute_difference_as_percent_of_the_mean_size": 23.5, "mean_absolute_difference_in_changes_between_members_as_percent_of_their_mean_size": 33.2}, "HSE06 against r²SCAN+rVV10": {"on_each_member's_sign": {"agree": 3, "disagree": 0}, "on_each_pair's_order": {"agree": 2, "disagree": 0, "too_close_to_tell": 1}, "mean_difference": -0.443, "mean_absolute_difference_as_percent_of_the_mean_size": 12.7, "mean_absolute_difference_in_changes_between_members_as_percent_of_their_mean_size": 24.2}}}, {"quantity": "the energy to take off GaX₃(g), in eV", "methods_and_checks": ["r²SCAN+rVV10. Each value is one local removal from the lowest structure that a search found, with ligands from within 5 Å. What stays behind was only relaxed, so a value is an upper bound, and can jump by several eV between members with the atom that was within reach and how well its hole heals. All the methods share those structures, so their agreement doesn't make such a jump a trend in etching. None has been checked against a measurement. RPBE, rev-vdW-DF2 and HSE06 are single points on the r²SCAN+rVV10 structures and lattice, and of those only rev-vdW-DF2 has dispersion. The cell keeps the untreated lattice, so a modified layer can be strained. Energies have no zero-point, thermal or spin–orbit terms, and none is a barrier."], "members": [{"member": "F", "note": "Bonds cut: 7 Ga–F. It had 3 of its 3 ligands, but by the net change it left 1 of those behind, and took 1 from other atoms.", "r²SCAN+rVV10": 2.47, "RPBE": 0.6, "rev-vdW-DF2": 1.76, "HSE06": 1.58}, {"member": "Cl", "note": "Bonds cut: 3 Ga–Cl. It had 3 of its 3 ligands, but by the net change it left 1 of those behind, and took 1 from other atoms.", "r²SCAN+rVV10": 0.93, "RPBE": -0.17, "rev-vdW-DF2": 0.79, "HSE06": 0.27}, {"member": "Br", "note": "Bonds cut: 1 Ga–Br. It had 3 of its 3 ligands already.", "r²SCAN+rVV10": 1.05, "RPBE": -0.45, "rev-vdW-DF2": 0.92, "HSE06": 0.14}], "agreement": {"margin": 0.03, "all methods": {"on_each_member's_sign": {"agree": 1, "disagree": 2}, "on_each_pair's_order": {"agree": 2, "disagree": 1}}, "RPBE against r²SCAN+rVV10": {"on_each_member's_sign": {"agree": 1, "disagree": 2}, "on_each_pair's_order": {"agree": 2, "disagree": 1}, "mean_difference": -1.49, "mean_absolute_difference_as_percent_of_the_mean_size": 100.4, "mean_absolute_difference_in_changes_between_members_as_percent_of_their_mean_size": 50.0}, "rev-vdW-DF2 against r²SCAN+rVV10": {"on_each_member's_sign": {"agree": 3, "disagree": 0}, "on_each_pair's_order": {"agree": 3, "disagree": 0}, "mean_difference": -0.327, "mean_absolute_difference_as_percent_of_the_mean_size": 22.0, "mean_absolute_difference_in_changes_between_members_as_percent_of_their_mean_size": 37.7}, "HSE06 against r²SCAN+rVV10": {"on_each_member's_sign": {"agree": 3, "disagree": 0}, "on_each_pair's_order": {"agree": 2, "disagree": 1}, "mean_difference": -0.82, "mean_absolute_difference_as_percent_of_the_mean_size": 55.3, "mean_absolute_difference_in_changes_between_members_as_percent_of_their_mean_size": 16.2}}}, {"quantity": "the energy to take off AsX₃(g), in eV", "methods_and_checks": ["r²SCAN+rVV10. Each value is one local removal from the lowest structure that a search found, with ligands from within 5 Å. What stays behind was only relaxed, so a value is an upper bound, and can jump by several eV between members with the atom that was within reach and how well its hole heals. All the methods share those structures, so their agreement doesn't make such a jump a trend in etching. None has been checked against a measurement. RPBE, rev-vdW-DF2 and HSE06 are single points on the r²SCAN+rVV10 structures and lattice, and of those only rev-vdW-DF2 has dispersion. The cell keeps the untreated lattice, so a modified layer can be strained. Energies have no zero-point, thermal or spin–orbit terms, and none is a barrier."], "members": [{"member": "F", "note": "Bonds cut: 2 As–As, 1 As–Ga and 6 Ga–F. It had none of its 3 ligands, and took 3 from other atoms.", "r²SCAN+rVV10": 4.04, "RPBE": 1.75, "rev-vdW-DF2": 2.78, "HSE06": 3.07}, {"member": "Cl", "note": "Bonds cut: 2 As–As and 3 Ga–Cl. It had 1 of its 3 ligands, and took 2 from other atoms.", "r²SCAN+rVV10": 3.08, "RPBE": 1.05, "rev-vdW-DF2": 2.7, "HSE06": 2.0}, {"member": "Br", "note": "Bonds cut: 2 As–As and 2 Ga–Br. It had 1 of its 3 ligands, and took 2 from other atoms. With the rest in its lowest known form it would be 2.15 eV in r²SCAN+rVV10.", "r²SCAN+rVV10": 3.06, "RPBE": 0.45, "rev-vdW-DF2": 2.65, "HSE06": 1.71}], "agreement": {"margin": 0.03, "all methods": {"on_each_member's_sign": {"agree": 3, "disagree": 0}, "on_each_pair's_order": {"agree": 2, "disagree": 0, "too_close_to_tell": 1}}, "RPBE against r²SCAN+rVV10": {"on_each_member's_sign": {"agree": 3, "disagree": 0}, "on_each_pair's_order": {"agree": 2, "disagree": 0, "too_close_to_tell": 1}, "mean_difference": -2.31, "mean_absolute_difference_as_percent_of_the_mean_size": 68.1, "mean_absolute_difference_in_changes_between_members_as_percent_of_their_mean_size": 59.2}, "rev-vdW-DF2 against r²SCAN+rVV10": {"on_each_member's_sign": {"agree": 3, "disagree": 0}, "on_each_pair's_order": {"agree": 2, "disagree": 0, "too_close_to_tell": 1}, "mean_difference": -0.683, "mean_absolute_difference_as_percent_of_the_mean_size": 20.1, "mean_absolute_difference_in_changes_between_members_as_percent_of_their_mean_size": 89.8}, "HSE06 against r²SCAN+rVV10": {"on_each_member's_sign": {"agree": 3, "disagree": 0}, "on_each_pair's_order": {"agree": 2, "disagree": 0, "too_close_to_tell": 1}, "mean_difference": -1.13, "mean_absolute_difference_as_percent_of_the_mean_size": 33.4, "mean_absolute_difference_in_changes_between_members_as_percent_of_their_mean_size": 38.8}}}]}